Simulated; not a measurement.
{"formula": "GaGeMoO6", "space_group": "P4_2nm", "property": "lattice thermal conductivity", "of": {"temperature_K": 300}, "method": {"name": "the phonons' Boltzmann equation with three-phonon, four-phonon and isotope scattering but none by spins, and wave-like tunnelling between branches, on forces from r²SCAN+U", "program": "The DFT code, phono3py 4.13 and FourPhonon 1.3, with our own scripts for the force constants", "known_error": "In our test of r²SCAN near 300 K on 44 crystals that are bonded in three dimensions, it lay typically 13% above single crystals' measured values and 50% above polycrystals', and one in ten was off by a factor of 2. None of those was a metal or a magnet, or held hydrogen."}, "notes": ["The conductivity is a mean over directions, for the perfect lattice as it is at 0 K, whether or not that survives to this temperature.", "The force constants were fitted to the forces in 78 randomly displaced supercells, with Born charges found by perturbation theory with PBEsol+U, on the crystal as relaxed in that, with a U of 4.38 eV on Mo.", "The forces are those of the antiferromagnetic state that was calculated, at 0 K. Heat that the spins carry is left out, and so is their scattering of phonons. That scattering would lower the lattice's part, above all where the spins are disordered. In our test at 300 K, MnF₂, MnO and MnTe, and NiO and Fe₂O₃ with a U, came out at 0.7 to 1.4 times their measured conductivities, but Cr₂O₃ at 3.4 times.", "The strongest bonds set the cubic forces' share, which says little of a loosely held atom.", "The carriers' medians are weighted by the heat that each mode carries, and that of the free path needn't be the product of the other two. These medians follow whichever modes still carry the heat, so more scattering can raise them.", "Branches are counted from the lowest at each wavevector.", "The phonons' mesh has 405 wavevectors, and a listed mode's share of the heat is that of all its equivalent wavevectors together. The modes nearest Γ also stand for the longer waves that the mesh misses, so their shares, and those of the lowest frequencies, depend on the mesh.", "Tunnelling between branches is in the conductivity, and is left out of the shares of the heat and of the medians.", "The crystal is taken as perfectly ordered, and any mixing of its elements on one kind of site, as in a solid solution, would usually lower the conductivity, and greatly if their masses differ widely.", "The heat capacity and the diffusivity too are the vibrations' alone.", "Wavevectors q are in the reciprocal axes of the conventional cell.", "The remaining notes are on the crystal's structure and ground state.", "The gap in r²SCAN+U may be too narrow, but a U on Mo or W can also open a gap in a crystal that is really a metal.", "r²SCAN+U can choose the wrong magnetic order, or give one to a crystal that really has none.", "A U can give moments to a compound with one d electron that really has none, as it does the metal SrVO₃, and VO₂, whose ions really pair."], "structure": {"cell": {"a": 4.493, "c": 9.019}, "sites": [["Ga", "2a", 0, 0, 0], ["Ge", "2a", 0, 0, 0.3344], ["Mo", "2a", 0, 0, 0.6669], ["O", "4c", 0.1924, 0.1924, 0.4959], ["O", "4c", 0.1955, 0.1955, 0.1739], ["O", "4c", 0.203, 0.203, 0.8348]], "relaxed_in": "r²SCAN+U (U = 2.7 eV on Mo)", "starting_structure": "a calculated one from the Alexandria database"}, "values": {"conductivity_W_per_m_K": 17, "conductivity_by_axis_W_per_m_K": {"a": 16, "b": 16, "c": 17}, "isotopically_pure_conductivity_W_per_m_K": 17, "conductivity_in_100_nm_grains_W_per_m_K": 10, "conductivity_by_axis_within_one_100_nm_grain_W_per_m_K": {"a": 10, "b": 10, "c": 11}, "frequency_below_which_heat_is_carried_in_100_nm_grains_cm-1": {"50%": 129, "90%": 273}, "percent_of_heat_by_the_lowest_three_branches_in_100_nm_grains": 49, "lattice_thermal_diffusivity_mm2_per_s": 5.7, "isochoric_heat_capacity_MJ_per_m3_K": 2.94, "heat_carriers": {"median_free_path_nm": 53, "median_speed_km_per_s": 4.1, "median_lifetime_ps": 9.9, "percent_of_heat_capacity_that_carries_half_the_heat": 0.96}, "frequency_below_which_heat_is_carried_cm-1": {"50%": 94, "90%": 234}, "percent_of_heat_by_frequency_cm-1": {"0 to 50": 16, "50 to 100": 37, "100 to 150": 20, "150 to 200": 12, "200 to 250": 7, "250 to 300": 3, "over 300": 4}, "percent_of_heat_by_branch": {"1": 28, "2": 18, "3": 20, "4": 5, "5": 4, "6": 2, "7 to 54": 24}, "modes_that_carry_the_most_heat": [{"branch": 3, "at": "q = (1/9, 0, 0)", "equivalent_wavevectors": 4, "frequency_cm-1": 60, "speed_km_per_s": 7.2, "lifetime_ps": 41, "percent_of_heat": 5.7}, {"branch": 3, "at": "q = (1/9, 0, 1/5)", "equivalent_wavevectors": 8, "frequency_cm-1": 91, "speed_km_per_s": 8.1, "lifetime_ps": 17, "percent_of_heat": 4.9}, {"branch": 1, "at": "q = (1/9, 0, 0)", "equivalent_wavevectors": 4, "frequency_cm-1": 38, "speed_km_per_s": 4.5, "lifetime_ps": 65, "percent_of_heat": 3.7}, {"branch": 1, "at": "q = (1/9, 0, 1/5)", "equivalent_wavevectors": 8, "frequency_cm-1": 46, "speed_km_per_s": 4.1, "lifetime_ps": 44, "percent_of_heat": 3.2}, {"branch": 3, "at": "q = (0, 0, 1/5)", "equivalent_wavevectors": 2, "frequency_cm-1": 66, "speed_km_per_s": 8.8, "lifetime_ps": 36, "percent_of_heat": 3.2}, {"branch": 1, "at": "q = (1/9, 1/9, 0)", "equivalent_wavevectors": 4, "frequency_cm-1": 38, "speed_km_per_s": 3.1, "lifetime_ps": 120, "percent_of_heat": 2.7}, {"branch": 1, "at": "q = (1/9, 1/9, 1/5)", "equivalent_wavevectors": 8, "frequency_cm-1": 50, "speed_km_per_s": 3.6, "lifetime_ps": 47, "percent_of_heat": 2.4}, {"branch": 1, "at": "q = (2/9, 1/9, 0)", "equivalent_wavevectors": 8, "frequency_cm-1": 75, "speed_km_per_s": 6.0, "lifetime_ps": 20, "percent_of_heat": 2.4}], "heat_capacity_weighted_anharmonic_linewidth_percent_of_frequency": 1.5, "cubic_forces_at_classical_thermal_displacements_percent_of_harmonic": 12, "four_phonon_percent_of_heat_carrying_phonons_scattering": 3, "tunnelling_percent_of_conductivity": 4}, "ground_state": {"method": "r²SCAN+U", "program": "dft", "energy_above_hull_meV_per_atom": 6, "magnetic_order": "antiferromagnetic"}, "notes_on_the_results": {"notes": ["The conductivity would be 3% higher without four-phonon scattering, and 1% higher in the relaxation-time approximation.", "Our own correction for the longest sound waves, which phono3py's mesh samples poorly, gives 14% of the conductivity.", "The grains' walls are taken to scatter every phonon. The conductivity in grains includes 0.75 W/(m K) of tunnelling, which was calculated again with the walls' scattering added to the modes' widths. The values by axis within one grain include tunnelling.", "Tunnelling isn't calculated again for the mean values without four-phonon scattering and with one isotope of each element, but is held at 0.75 W/(m K).", "By the fitted force constants, the lowest optical mode at Γ is 121 cm⁻¹, moving the atoms mostly perpendicular to c, with 58% of its kinetic energy on Mo, 20% on Ga and 17% on Ge; and the lowest mode of the waves that double the cell, at Z, is 78 cm⁻¹, moving the atoms mostly perpendicular to c, with 32% of its kinetic energy on Mo, 23% on Ge, 23% on Ga and 22% on O. A mode can be low because its atoms are heavy, so these shares needn't show which atom is held most loosely.", "A separate calculation of its harmonic spectrum, by frozen waves, found no imaginary mode at its own wavevectors."]}, "run_times": {"this_property": ["Drawing of randomly displaced supercells: 2 s on 4 vCPUs (AMD EPYC).", "r²SCAN+U single point, 82 runs (spin-polarised): from 10 s (54 atoms, 2×2×2 k-mesh) to 59 s (90 atoms, 2×2×2 k-mesh) on 16 vCPUs, summing to 39 min.", "PBEsol+U single point, 5 runs (18 atoms, spin-polarised): from 10 s (75 k-points) to 30 s (196 k-points) on 4 vCPUs (AMD EPYC), summing to 80 s.", "PBEsol+U search for the lowest filling of the orbitals, 2 runs (18 atoms, 16 k-points, spin-polarised, light settings): 9 to 37 s each on 4 vCPUs (AMD EPYC).", "PBEsol+U relaxation (18 atoms, 75 k-points, spin-polarised, 6 steps): 16 s on 16 vCPUs (AMD EPYC).", "PBEsol+U single point with band energies, 3 runs (18 atoms, 196 k-points, spin-polarised): from 16 s (bands at 26 k-points) to 28 s (bands at 88 k-points) on 16 vCPUs (AMD EPYC), summing to 62 s.", "PBEsol+U DFPT permittivity and Born charges with their ground state (18 atoms, 72 k-points, further k-points of its own for the field's response, spin-polarised): 48 s on 16 vCPUs (AMD EPYC).", "phono3py and FourPhonon, phonon Boltzmann transport with three-phonon scattering and randomly sampled four-phonon processes, after a fit of force constants to given forces (18 atoms, 405 three-phonon q-points): 2.8 min on 16 vCPUs (AMD EPYC).", "Together these used 12 vCPU-hours."]}}